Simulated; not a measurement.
{"property": "core-level binding energies and their shifts (XPS)", "surface": "bare W(110)", "species": "Si(nPr)Cl3 (trichloro(propyl)silane), after a reaction on the surface. It is split into C3H7Si (bonded to the surface's W) and 3 × Cl (bonded to the surface's W). Within the adsorbate 3 Si–Cl bonds opened.", "structure_from": "r²SCAN+rVV10 in our DFT code relaxed it, after a search with a learned potential. That search was for the whole adsorbate and met this product on the way, so other products may lie lower, and the barrier to it wasn't calculated. In that functional it lies at -5.73 eV from the clean slab and the free adsorbate.", "series": ["Core levels of the products of the adsorption of Si(nPr)Cl3 on the close-packed faces of bare metals, changing the metal", "Core levels of the products of the adsorption of Si(nPr)Cl3 on the metals, nitrides and oxides that meet in selective deposition, changing the surface"], "slab": "The slab was cut from the bulk crystal, with 4 atomic layers. The lowest 2 are held at the bulk's places. Here its cell has 64 W, Si, 3 C, 7 H and 3 Cl in all, on 1.13 nm², which makes 0.88 of the added species per nm².", "definition": "A binding energy is the energy that takes one electron out of that atom's core shell, with the other electrons relaxed and the nuclei held, as in the main line of an X-ray photoelectron spectrum (XPS). It counts from the Fermi level. For a shift from a gas, the clean face's work function is added. A shift is this line less the other, so that a positive one is a higher binding energy. Its initial-state part is the change in the depth of the shell's Kohn–Sham level without a hole, and its final-state part is the rest, which is negative where the hole is better screened. Satellites, multiplets and vibrations are left out.", "method": "Plane-wave PAW DFT in VASP 6.6.1, in r²SCAN, RPBE and PBEsol, all on that one structure, with a cutoff of 450 eV, real-space projectors, Gaussian smearing of 0.15 eV, a Γ-centred 3×3 mesh, and the Coulomb kernel cut off across the vacuum. The PAW files are W_sv_GW, Si_GW, C, H and Cl_GW. Each energy is the difference of two self-consistent total energies, with and without the hole (ΔSCF). The hole is spherical and has no spin, and the rest of the core is frozen. The runs have no spin. The electron goes to the Fermi level. Our own classical correction, for a charge and its mirror image with the calculated dipole, takes out the repulsion of the hole's periodic images. Charges are Bader's, from critic2, and count the hole's own. They're only a rough guide to a shift, since a hole makes its atom's basin swell, and the border between two atoms of one element moves easily. So a species' gain of Bader electrons overstates what the hole draws from the slab, most of all where its atom is bonded to the surface. A bond here is a distance within about 0.4 Å of the sum of two covalent radii. For H that is 0.3 Å, so a line's fragment may be named without an H that bridges to the surface.", "scale": "The calculation gives only differences, so each functional is made to match one measured line of each element, which no shift depends on: Si 2p3/2 at 107.1 eV in SiH4 gas (our estimate from the 107.3 eV that Ozaki et al., 2016 give for Si 2p, which we take for the doublet's centre); Cl 2p3/2 at 207.39 eV in HCl gas (as given by Beach, 1985); C 1s at 290.84 eV in CH4 gas (as given by Wang and Chong, 2025); W 4f7/2 at 31.4 eV from the Fermi level in tungsten (as given by the X-Ray Data Booklet).", "known_errors": "Our lab check was on faces of metals, clean and with atoms or small molecules. r²SCAN missed 19 measured shifts of the substrate's own top atoms by 0.07 eV on average, or 20% of their mean size (RPBE by 0.06 eV and PBEsol by 0.06 eV), and by 0.1 at most, and had the right sign in 15 of the 15 of 0.2 eV or more. It missed 34 binding energies by 0.20 eV on average, or 0.05% (RPBE by 0.26 eV and PBEsol by 0.27 eV), and by 0.7 at most. In a change of those from one species or surface to another it missed by 0.29 eV, or 23% of the changes' mean size. That met our own marks. It had no case like this one, with such a species on this sort of substrate, so these values' errors may be larger. On the molecules by which we chose the PAW files, r²SCAN's shifts differed on average from those of all-electron PySCF, whose whole core relaxes, by 0.18 eV for Si (7%; 6 molecules; 0.11 eV in the final-state part alone), 0.09 eV for Cl (3%; 7 molecules; 0.03 eV in the final-state part alone), 0.05 eV for C (1%; 10 molecules; 0.03 eV in the final-state part alone) and 0.07 eV for W (1%; 4 molecules; 0.03 eV in the final-state part alone). In tests on Al, Cu or Ru, a line moved by 0.02 eV on average and 0.07 at most with the holes twice as far apart, at the same coverage (6 holes, in PBEsol); by 0.01 eV on average and 0.02 at most with a finer k-mesh (6 holes, in PBEsol); by 0.04 eV on average and 0.14 at most with a cutoff of 600 eV and exact projectors (6 holes, in r²SCAN). At the top of a tall species the holes' distance moved one by 0.11 eV. No thicker slab of a metal was tested. No shift of a surface species from a free molecule was checked against measurements, and such a one also has the error of the face's vacuum level. The lines are for this coverage, and include the field of the species in the other cells. In three PBEsol tests outside metals, a quarter of the coverage moved a line by 0.14 to 0.37 eV, or 14 to 27% of the species' change to the vacuum level. A line also depends on its structure: bonds 0.02 Å shorter moved one molecule's Hf 4f by 0.22 eV.", "substrate": {"about": "Its own lines are of a hole in a supercell of 64 atoms of the bulk crystal, at the slab's calculated lattice. The scales' crystals have lattices of their own, so even a pure metal's line can differ a little from the one that sets its scale.", "binding_energy_eV": {"W 4f7/2": {"r²SCAN": 31.39, "RPBE": 31.39, "PBEsol": 31.39}}, "clean_face's_work_function_eV": {"r²SCAN": 4.92, "RPBE": 4.68, "PBEsol": 4.92}, "work_function_with_the_species_in_r²SCAN_eV": 4.19}, "lines": [{"line": "Si 2p3/2", "atom": "Si1", "which_is": "Si in C3H7Si, bonded to C, and to 4 W of the surface", "atoms_like_it_with_itself": 1, "bond_lengths_ang": {"C": [1.89], "surface W": [2.43, 2.47, 2.74, 2.84]}, "height_over_the_clean_face's_outermost_heavy_atom_ang": 1.8, "binding_energy_eV": {"r²SCAN": 98.65, "RPBE": 98.76, "PBEsol": 98.9}, "shifts": [{"from": "free Si(nPr)Cl3's Si bonded to C and 3 Cl", "eV": {"r²SCAN": -5.33, "RPBE": -5.23, "PBEsol": -4.94}, "initial-state_part_in_r²SCAN_eV": -2.06, "final-state_part_in_r²SCAN_eV": -3.27}], "in_r²SCAN": {"bader_charge_without_and_with_the_hole_e": [0.45, -0.36], "species'_gain_of_bader_electrons_with_the_hole": 1.45, "correction_for_the_hole's_images_already_included_eV": 0.0}}, {"line": "Cl 2p3/2", "atom": "Cl2", "which_is": "Cl, bonded to 3 W of the surface", "atoms_like_it_with_itself": 3, "bond_lengths_ang": {"surface W": [2.49, 2.53, 2.59]}, "height_over_the_clean_face's_outermost_heavy_atom_ang": 1.9, "binding_energy_eV": {"r²SCAN": 199.62, "RPBE": 199.66, "PBEsol": 199.7}, "shifts": [{"from": "free Si(nPr)Cl3's Cl bonded to Si", "eV": {"r²SCAN": -1.62, "RPBE": -1.69, "PBEsol": -1.51}, "initial-state_part_in_r²SCAN_eV": 1.6, "final-state_part_in_r²SCAN_eV": -3.22}], "in_r²SCAN": {"bader_charge_without_and_with_the_hole_e": [-0.63, -0.13], "species'_gain_of_bader_electrons_with_the_hole": 0.58, "range_of_the_like_atoms'_initial-state_shifts_from_this_one_eV": [-0.01, 0.09], "correction_for_the_hole's_images_already_included_eV": 0.0}}, {"line": "C 1s", "atom": "C3", "which_is": "C in C3H7Si, bonded to 2 H, C and Si", "atoms_like_it_with_itself": 1, "bond_lengths_ang": {"H": [1.09, 1.1], "C": [1.53], "Si": [1.89]}, "height_over_the_clean_face's_outermost_heavy_atom_ang": 3.7, "binding_energy_eV": {"r²SCAN": 283.98, "RPBE": 284.06, "PBEsol": 284.09}, "shifts": [{"from": "free Si(nPr)Cl3's C bonded to 2 H, C and Si", "eV": {"r²SCAN": -1.71, "RPBE": -1.82, "PBEsol": -1.69}, "initial-state_part_in_r²SCAN_eV": 0.4, "final-state_part_in_r²SCAN_eV": -2.11}], "in_r²SCAN": {"bader_charge_without_and_with_the_hole_e": [-0.7, -1.34], "species'_gain_of_bader_electrons_with_the_hole": 0.84, "correction_for_the_hole's_images_already_included_eV": -0.1}}, {"line": "C 1s", "atom": "C4", "which_is": "C in C3H7Si, bonded to 3 H and C", "atoms_like_it_with_itself": 1, "bond_lengths_ang": {"H": [1.09, 1.09, 1.09], "C": [1.52]}, "height_over_the_clean_face's_outermost_heavy_atom_ang": 4.1, "doubt": "The hole draws much of an electron from the slab, although it lies over 4 Å above the surface. That state may be weak in a spectrum, whose main line would then lie higher.", "binding_energy_eV": {"r²SCAN": 284.51, "RPBE": 284.59, "PBEsol": 284.5}, "shifts": [{"from": "free Si(nPr)Cl3's C bonded to 3 H and C", "eV": {"r²SCAN": -1.35, "RPBE": -1.47, "PBEsol": -1.39}, "initial-state_part_in_r²SCAN_eV": 0.32, "final-state_part_in_r²SCAN_eV": -1.67}], "in_r²SCAN": {"bader_charge_without_and_with_the_hole_e": [0.0, -1.11], "species'_gain_of_bader_electrons_with_the_hole": 0.62, "correction_for_the_hole's_images_already_included_eV": -0.19}}, {"line": "C 1s", "atom": "C5", "which_is": "C in C3H7Si, bonded to 2 H and 2 C", "atoms_like_it_with_itself": 1, "bond_lengths_ang": {"H": [1.1, 1.1], "C": [1.52, 1.53]}, "height_over_the_clean_face's_outermost_heavy_atom_ang": 4.3, "doubt": "The hole draws much of an electron from the slab, although it lies over 4 Å above the surface. That state may be weak in a spectrum, whose main line would then lie higher.", "binding_energy_eV": {"r²SCAN": 284.81, "RPBE": 284.88, "PBEsol": 284.86}, "shifts": [{"from": "free Si(nPr)Cl3's C bonded to 2 H and 2 C", "eV": {"r²SCAN": -1.28, "RPBE": -1.37, "PBEsol": -1.28}, "initial-state_part_in_r²SCAN_eV": 0.36, "final-state_part_in_r²SCAN_eV": -1.64}], "in_r²SCAN": {"bader_charge_without_and_with_the_hole_e": [0.08, -1.05], "species'_gain_of_bader_electrons_with_the_hole": 0.69, "correction_for_the_hole's_images_already_included_eV": -0.19}}, {"line": "W 4f7/2", "atom": "W6", "which_is": "surface W bonded to 10 W, and to Si and Cl of the species", "atoms_like_it_with_itself": 1, "bond_lengths_ang": {"W": "2.69 to 3.32", "species Si": [2.47], "species Cl": [2.59]}, "height_over_the_clean_face's_outermost_heavy_atom_ang": 0.1, "binding_energy_eV": {"r²SCAN": 31.24, "RPBE": 31.24, "PBEsol": 31.24}, "shifts": [{"from": "the substrate's own line", "eV": {"r²SCAN": -0.15, "RPBE": -0.15, "PBEsol": -0.15}, "initial-state_part_in_r²SCAN_eV": -0.06, "final-state_part_in_r²SCAN_eV": -0.09}], "in_r²SCAN": {"bader_charge_without_and_with_the_hole_e": [0.12, -0.51], "correction_for_the_hole's_images_already_included_eV": 0.0}}, {"line": "W 4f7/2", "atom": "W7", "which_is": "surface W bonded to 10 W, and to Si of the species", "atoms_like_it_with_itself": 3, "bond_lengths_ang": {"W": "2.70 to 3.19", "species Si": [2.84]}, "height_over_the_clean_face's_outermost_heavy_atom_ang": 0.1, "binding_energy_eV": {"r²SCAN": 31.22, "RPBE": 31.22, "PBEsol": 31.22}, "shifts": [{"from": "the substrate's own line", "eV": {"r²SCAN": -0.17, "RPBE": -0.17, "PBEsol": -0.17}, "initial-state_part_in_r²SCAN_eV": -0.01, "final-state_part_in_r²SCAN_eV": -0.16}], "in_r²SCAN": {"bader_charge_without_and_with_the_hole_e": [0.1, -0.5], "range_of_the_like_atoms'_initial-state_shifts_from_this_one_eV": [-0.3, 0.1], "correction_for_the_hole's_images_already_included_eV": 0.0}}, {"line": "W 4f7/2", "atom": "W8", "which_is": "surface W bonded to 10 W, and to Cl of the species", "atoms_like_it_with_itself": 8, "bond_lengths_ang": {"W": "2.68 to 3.17", "species Cl": [2.53]}, "height_over_the_clean_face's_outermost_heavy_atom_ang": 0.0, "binding_energy_eV": {"r²SCAN": 31.23, "RPBE": 31.23, "PBEsol": 31.24}, "shifts": [{"from": "the substrate's own line", "eV": {"r²SCAN": -0.16, "RPBE": -0.16, "PBEsol": -0.15}, "initial-state_part_in_r²SCAN_eV": 0.01, "final-state_part_in_r²SCAN_eV": -0.17}], "in_r²SCAN": {"bader_charge_without_and_with_the_hole_e": [0.15, -0.42], "range_of_the_like_atoms'_initial-state_shifts_from_this_one_eV": [-0.07, 0.05], "correction_for_the_hole's_images_already_included_eV": 0.0}}], "agreement_of_the_functionals": {"shifts_whose_sign_they_agree_on": 8, "shifts_whose_sign_they_disagree_on": 0, "their_mean_span": "0.12 eV, or 8% of the shifts' mean size"}, "clean_face's_top_atoms'_binding_energies_in_r²SCAN_eV": ["W bonded to 10 W, 0.0 Å deep: 31.16", "W bonded to 14 W, 2.2 Å deep: 31.40"], "structure": {"about": "In Å, with z along the outward normal. The atoms with lines are numbered, and the rest of the species and the slab's nearest atoms follow.", "cell_ang": [[10.951, 0.0, 0.0], [-3.65, 10.325, 0.0], [0.0, 0.0, 22.0]], "atoms": ["Si1 0.00 0.00 0.00", "Cl2 2.57 2.31 0.11", "C3 0.15 -0.05 1.88", "C4 -0.88 -2.34 2.31", "C5 0.35 -1.46 2.44", "W6 1.01 1.41 -1.76", "W7 1.85 -1.25 -1.76", "W8 2.79 3.92 -1.84", "H -1.14 -2.48 1.25", "H -1.74 -1.89 2.81", "H -0.71 -3.33 2.74", "H 0.63 -1.38 3.50", "H 1.20 -1.93 1.94", "H 0.98 0.61 2.15", "H -0.76 0.41 2.30", "Cl 6.80 3.01 0.07", "Cl -3.94 -2.94 0.07", "W -0.88 -1.31 -1.85", "W 3.77 1.30 -1.83", "W 5.50 3.96 -1.83", "W -2.62 -3.86 -1.83", "W 6.48 1.29 -1.81", "W 8.32 3.91 -1.80", "W -5.45 -3.85 -1.81", "W -3.62 -1.21 -1.81", "W 1.90 2.64 -4.01", "W 3.71 5.22 -4.00", "W -1.67 1.29 -1.74", "W 4.55 -1.21 -1.84", "W 0.97 -2.54 -4.00", "W 2.79 -3.81 -1.84", "W 2.79 0.05 -3.98", "W 0.01 3.96 -1.85", "W 0.05 0.04 -4.00", "W 0.97 5.21 -4.01", "W 4.64 2.63 -3.99", "W 0.07 -3.82 -1.85", "W -0.84 2.62 -3.98", "W 3.71 -2.53 -3.99"]}, "run_times": ["the ground state of a slab in VASP, in PBEsol and then RPBE and then r²SCAN (78 atoms): 5,893 s on 16 vCPUs (AMD EPYC).", "a core hole of a slab in VASP, in PBEsol and then RPBE and then r²SCAN, 8 runs (78 atoms): 4,400 to 8,451 s each on 16 vCPUs (AMD EPYC, Intel Xeon)."]}